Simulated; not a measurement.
{"formula": "Pd2Pt", "space_group": "I4/mmm", "property": "magnetic ground state among collinear orders", "method": {"name": "r²SCAN", "program": "dft", "known_error": "On metals with no moment on V to Ni or in an f shell in our tests, it told rightly whether a magnet has a net moment or is an antiferromagnet in 4 of 7, gave moments to 7 of 18 that have no magnetic order, and made weak magnets' moments several times too large. Its competing phases and elements may have used any of our builds. Put on one zero, their energies agreed within 0.13 meV per atom in nine of ten, but about one magnetic run in fifty ended in another state."}, "notes": ["The moments are spins alone, and a site's is that within a sphere whose radius is about 0.4 of its atom's shortest bond.", "The values with spin–orbit coupling rest on a further run, with no atom moved and the spins started along c. All the others leave it out.", "The magnetic orders were compared without spin–orbit coupling, which is strong on Pt, and can change which is lowest."], "caution": "Some of these results are doubtful; see the notes after them.", "values": {"magnetic_order": "ferromagnetic", "kind_of_order_is_decided_in_this_method": true, "net_moment_μB_per_formula_unit": 1.28, "magnetisation_T": 0.33, "site_moments_μB": {"Pd": 0.45, "Pt": 0.43}, "spin_polarisation_at_fermi_level_percent": -59, "with_spin_orbit": {"sizes_of_spin_moments_μB": {"Pd": 0.27, "Pt": 0.24}, "net_spin_moment_μB_per_formula_unit": 0.75}, "without_it_on_the_same_k_points": {"sizes_of_spin_moments_μB": {"Pd": 0.43, "Pt": 0.4}, "net_spin_moment_μB_per_formula_unit": 1.22}, "list_of_orders": [{"order": "parallel spins", "energy_meV_per_magnetic_atom": 0}, {"order": "no moments", "energy_meV_per_magnetic_atom": 3.2}]}, "structure": {"cell": {"a": 2.763, "c": 11.838}, "sites": [["Pd", "4e", 0, 0, 0.3333], ["Pt", "2a", 0, 0, 0]], "relaxed_in": "r²SCAN", "starting_structure": "a calculated one from the Alexandria database"}, "ground_state": {"method": "r²SCAN", "program": "dft", "energy_above_hull_meV_per_atom": 12}, "notes_on_the_results": {"notes": ["By their coarse meshes of k-points, the list's energies can be several meV off.", "The polarisation is averaged over about 0.1 eV, and is negative since it favours the minority spin.", "DFT often gives a metal weak moments that the real one lacks, so this one's may not be real.", "This is the lowest state found from 12 collinear starts. The list's distances and energies, per Pd or Pt atom, are from rougher runs with fewer k-points, on the structure relaxed from parallel spins. With the two compared states relaxed and with the full k-points, the best other state lies 8.2 meV per Pd or Pt atom higher."]}}